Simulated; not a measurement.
{"formula": "HgMn(SeO4)2", "space_group": "C2/m", "property": "orbital make-up of the electronic states", "method": {"name": "r²SCAN+U (U = 1.7 eV on Mn), with Löwdin's projections of the states", "program": "our DFT code", "known_error": "In our tests on eleven compounds of Cr to Ni, VASP's U, which acts on other orbitals than our DFT code's, gave the d states 1 to 9 points more of the valence edge, in one made the lowest empty state another band's, and moved the d states' centre up by up to 0.4 eV and the anion's p down by up to 0.6 in the five where those were compared, while another choice of orbitals often changes a share by 10 to 60% of itself."}, "notes": ["Our DFT code projects the states on free atoms' orbitals, made orthogonal by Löwdin's method, and our own script averages over energy, so counts and shares are approximate.", "A shell's centre is the mean energy of the middle 80% of its filled states, over all its element's atoms, and its marks are the means around their 10% and 90% points. Its count includes its share of the bonds, so a formally empty shell has one too.", "What a shell has below the lowest energy that is counted, as in the 2s bands of N, O and F, is left out, so its count can be short.", "Energies are from the valence-band top, and states are counted down to −12 eV, or −17 for Hg 5d. A shell may have gaps between its marks, so its centre is a mean and needn't be a level. Weight in a distant band can pull a mark far out, and the centre too.", "The U lowers the filled states of the shell that it acts on and raises the empty ones, so these figures depend on its size.", "The shares of the highest filled and the lowest empty state are means over any states that are degenerate with them. Those within 0.3 eV can differ, since a flatter band nearby can outweigh that state.", "These states are calculated without spin–orbit coupling, which would split Hg 5d and Se 4p.", "The remaining notes are on the crystal's structure and ground state.", "In our tests on oxides of divalent Mn or Ni, the gap in r²SCAN with a U was mostly too narrow, by up to 1.8 eV.", "r²SCAN+U can choose the wrong magnetic order, or give one to a crystal that really has none."], "caution": "Some of these results are doubtful; see the notes after them.", "structure": {"cell": {"a": 8.493, "b": 5.676, "c": 7.247, "beta": 93.86}, "sites": [["Hg", "2a", 0, 0, 0], ["Mn", "2c", 0, 0, 0.5], ["Se", "4i", 0.3494, 0, 0.2673], ["O", "4i", 0.2379, 0, 0.4408], ["O", "4i", 0.2533, 0, 0.0601], ["O", "8j", 0.0369, 0.2623, 0.7229]], "relaxed_in": "r²SCAN+U (U = 1.7 eV on Mn)", "starting_structure": "a calculated one from the Alexandria database"}, "values": {"filled_shells": {"Hg 5d": {"electrons_per_atom": 9.9, "centre_eV": -5.64, "lower_mark_eV": -7.0, "upper_mark_eV": -3.4}, "Mn 3d": {"electrons_per_atom": 5.1, "centre_eV": -2.09, "lower_mark_eV": -4.8, "upper_mark_eV": -0.3}, "Se 4p": {"electrons_per_atom": 1.4, "centre_eV": -6.71, "lower_mark_eV": -7.8, "upper_mark_eV": -3.9}, "O 2p": {"electrons_per_atom": 4.9, "centre_eV": -3.73, "lower_mark_eV": -7.6, "upper_mark_eV": -1.7}}, "shares_within_0.3_eV_of_the_valence_band_top_percent": {"Mn 3d": 55, "O 2p": 36, "Se 4p": 1, "Hg 5d": 1, "the rest": 6}, "shares_within_0.3_eV_of_the_conduction_band_bottom_percent": {"O 2p": 22, "Hg 5d": 2, "Se 4p": 2, "the rest": 74}, "shares_of_the_highest_filled_state_percent": {"Mn 3d": 48, "O 2p": 44, "Hg 5d": 3, "the rest": 4}, "shares_of_the_lowest_empty_state_percent": {"O 2p": 20, "Hg 5d": 2, "Se 4p": 2, "Mn 3d": 1, "the rest": 76}}, "ground_state": {"method": "r²SCAN+U", "program": "our DFT code", "energy_above_hull_meV_per_atom": 28, "magnetic_order": "antiferromagnetic"}, "notes_on_the_results": {"notes": ["The rest of the states lies in shells that aren't named, such as most elements' outer s, or in no orbital, as between the atoms. At the conduction-band bottom it is so large that the named shells are a poor description. Most metals' empty p shells aren't projected on, so their neighbours' counts and shares take in part of that weight."]}, "run_times": {"this_property": ["Our DFT code, r²SCAN+U single point with density of states (24 atoms, 60 k-points, 528-point k-mesh for the density of states, spin-polarised): 2.1 min on 16 vCPUs (Intel Xeon)."]}}